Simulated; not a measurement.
{"property": "hyperfine couplings of a paramagnetic defect, as ESR and ENDOR would see them", "host": "silicon", "formula": "Si", "defect": "Ga on a site of Si next to Te on a site of Si", "symbol": "Ga_Si–Te_Si", "charge": 0, "spin_S": "1/2", "method": "Every coupling is calculated by DFT, and not measured, in the plane-wave PAW program VASP 6.6.1 (a patched build), with the tensors as in Szász, Hornos, Marsman and Gali (Phys. Rev. B 88, 075202). Each is under its method's name: the screened hybrid HSE06; DD-PBE0, an unscreened hybrid with a share of 1/ε∞ = 0.089 of exact exchange (with ε∞ from HSE06 in our DFT code); the meta-GGA r²SCAN; or the GGA PBEsol. With less exact exchange a trapped carrier tends to spread further. The cell has 216 sites, on r²SCAN's lattice from our DFT code, with the Γ point alone, a cutoff of 280 eV and the PAW files Ga_GW, Si_GW and Te_GW. The starting structure and the spin came from an earlier search over sites, shapes and spins, in r²SCAN and HSE06 in our DFT code. HSE06 relaxed it at that spin, aiming at forces under 0.05 eV/Å. Each method was then made self-consistent at that one structure and spin, from HSE06's orbitals. To show the one k-point's error, which is probably smaller in the hybrids, PBEsol was also run on a 2×2×2 Monkhorst–Pack mesh. It leaves out the frozen core's polarisation at Ga, Si and Te. No quadrupole coupling is given for Ga, as the field gradient there depends too much on the PAW file or on spin–orbit coupling. The calculation is scalar-relativistic, with no spin–orbit coupling, and so has no g shift and no orbital term. It has no vibrations either. Nuclear spins, moments and abundances are from EasySpin's table, after Stone (IAEA INDC(NDS)-0658 and 0650).", "lab_check": "For nuclei other than transition-metal guests' own, the method passed its check against 73 measured couplings of 45 centres: HSE06's median error in a coupling's size was 7%, with 65 within 30%. DD-PBE0's was 7%, r²SCAN's 10% and PBEsol's 19%. HSE06's median error in 16 measured quadrupole couplings' sizes was 8%, and 58 of 71 centres had the point group of their source's model. Signs weren't checked, and many of the measured values were read from abstracts or from others' tables. Another 8 measured centres have no finished calculation.", "known_error": "In tests in HSE06 on a few centres, the largest coupling of the atom with the most spin changed by up to 7% in a cell twice as large (5 centres, in SiC, AlN, Si₃N₄ and HfO₂), by up to 3% with a higher cutoff and finer grids (9 centres), and by under 1% when relaxed further (10). In the first two of those tests, weaker couplings changed by up to 11% and 6%. All of those were at the Γ point. For five more centres in smaller cells of InGaZnO₄, In₂O₃ and ZnO, three of them at a mean-value point, the higher cutoff and finer grids changed none by over 4%. In narrower gaps the spin reaches further, and the errors are larger: for Se⁺ in Si, in PBEsol, 512 sites on a mesh changed the nearest Si's coupling by about 20%, and a weaker one by over a factor of two. Each PAW file was tested on a few small radicals or free ions, against all-electron X2C in PySCF in the same functional, with the coupling's operator by our own code. Each isotope below has VASP's error in a for the worst test with s-like spin, and for the worst with pure p or d spin, whose a comes from polarisation alone, where there was such a test. Those errors are percentages of the all-electron HSE06 value, and a positive one lies on the side away from zero. With p or d spin, much of r²SCAN's and PBEsol's difference from HSE06 in a is this error in the core's treatment, so b and the atoms' spins compare the functionals more fairly. The field gradients weren't tested in that way. Quadrupole couplings of B, Zn, Ga, Ge and In may be somewhat off. Searching 61 defects again, with three times the random moves, found a lower state at 7 of their 183 stable charges (4%).", "definitions": "Couplings are for H = S·A·I, with the state's whole spin S, and include the sign of the isotope's magnetic moment. The isotropic part a is the contact term. The axial part b is half of the dipolar principal value of largest size, so an axial tensor has a + 2b along its axis and a − b across it. At g = 2, 28.0 MHz splits a line by 1 mT. Vzz is the electric field gradient's principal value of largest size, and η is |Vxx − Vyy|/|Vzz|. In the methods other than HSE06, b and Vzz are from the principal values whose axes lie nearest to HSE06's. An atom's spin is the net spin, in electrons, of all the space that is nearer to it than to any other atom, so a vacancy's is shared among its neighbours. The parts by angular momentum are those within its PAW sphere, which misses much of a diffuse orbital and can take in some of a neighbour's. Places are in Å from the defect's middle. They and the axes are in the Cartesian frame of the primitive cell below. A small v is a vacancy.", "notes": ["In HSE06 26% of the net spin lies on the half of the cell's atoms that are furthest from the defect and from its main spins, so the cell is too small for this state, and its couplings would be quite different in a real crystal.", "In PBEsol the largest coupling of the atom with the most spin differs between the one k-point and the mesh by 21% of the larger, so the other methods' values may be rough too."], "structure_in_HSE06": {"in_words": "One Ga lies on a 4-fold site of Si, with 3 Si at 2.37 Å and 1 Te at 2.72 Å. One Te lies on a 4-fold site of Si, with 3 Si at 2.61 to 2.62 Å and 1 Ga at 2.72 Å. Those two atoms are 2.72 Å apart.", "atoms_as_element_x_y_z_spin": ["Ga -0.78 -0.79 0.78 0.02", "Te 0.78 0.79 -0.78 0.02", "Si 0.81 -2.03 2.03 0.00", "Si -2.02 0.80 2.03 0.00", "Si -2.03 -2.03 -0.80 0.00", "Si 2.27 2.27 0.78 0.08", "Si 2.27 -0.78 -2.27 0.08", "Si -0.78 2.27 -2.27 0.08"]}, "spin_on_all_atoms_by_element": {"HSE06": {"Ga": 0.02, "Si": 0.96, "Te": 0.02}, "DD-PBE0": {"Ga": 0.02, "Si": 0.96, "Te": 0.03}, "r²SCAN": {"Ga": 0.01, "Si": 0.96, "Te": 0.02}, "PBEsol": {"Ga": 0.02, "Si": 0.96, "Te": 0.03}, "PBEsol on the mesh": {"Ga": 0.01, "Si": 0.96, "Te": 0.03}}, "isotopes": {"¹²⁵Te": {"I": "1/2", "γ/2π_MHz/T": -13.545, "natural_abundance_percent": 7.07, "tests_on_radicals": {"with s-like spin": {"all_electron_a_in_HSE06_MHz": -3150, "VASP's_error_percent": {"HSE06": -4, "r²SCAN": -17, "PBEsol": 0}}, "with pure p spin": {"all_electron_a_in_HSE06_MHz": 307, "VASP's_error_percent": {"HSE06": 92, "r²SCAN": 212, "PBEsol": 50}}, "VASP's_error_in_b_in_HSE06_percent": 3}}, "⁶⁹Ga": {"I": "3/2", "γ/2π_MHz/T": 10.248, "Q_barn": 0.171, "natural_abundance_percent": 60.108, "tests_on_radicals": {"with s-like spin": {"all_electron_a_in_HSE06_MHz": 1783, "VASP's_error_percent": {"HSE06": 1, "r²SCAN": -4, "PBEsol": 1}}, "with pure p spin": {"all_electron_a_in_HSE06_MHz": -310, "VASP's_error_percent": {"HSE06": 6, "r²SCAN": 39, "PBEsol": 2}}, "VASP's_error_in_b_in_HSE06_percent": 3}}, "²⁹Si": {"I": "1/2", "γ/2π_MHz/T": -8.465, "natural_abundance_percent": 4.6832, "tests_on_radicals": {"with s-like spin": {"all_electron_a_in_HSE06_MHz": -416, "VASP's_error_percent": {"HSE06": 1, "r²SCAN": -5, "PBEsol": 2}}, "with pure p spin": {"all_electron_a_in_HSE06_MHz": -145, "VASP's_error_percent": {"HSE06": 3, "r²SCAN": -15, "PBEsol": 8}}, "VASP's_error_in_b_in_HSE06_percent": -1}}}, "about_the_shells": "No symmetry was imposed on the runs. The approximate point group has those of the crystal's operations that keep the nearby atoms within 0.07 Å (0.2 Å in a flexible network, if its bonds match), and the main spins and their couplings within 15%, in HSE06 or on a mesh if one was run. Spins and tensors are averaged over it, since the supercell and its k-point often have less symmetry than the defect. Where they split like nuclei by more than that, the group found is too low. A shell is the nuclei of one element that lie about as far from the defect's middle and whose principal values match within about 5% of the largest, by symmetry or by chance. Its values are their mean, and its place, neighbours and axis are those of one of them. Only the defect's own atoms, those with the most spin and the most strongly coupled are given, and none that lies nearly as close to the defect's image in the next cell. The values are for one frozen structure, whose spin can be gathered on fewer atoms than ESR finds. A real centre that hops or tunnels between like distortions shows their average, and one on another of the host's sites may differ.", "approximate_point_group": "C3v", "shells": [{"nucleus": "¹²⁵Te", "count": 1, "role": "the defect's own", "place_Å": "0.78 0.79 -0.78", "from_the_nearest_atom_with_the_most_spin_Å": 2.61, "neighbours": "3 Si at 2.61 to 2.62 Å and 1 Ga at 2.72 Å", "spin_on_each_atom": {"HSE06": 0.024, "DD-PBE0": 0.025, "r²SCAN": 0.02, "PBEsol": 0.025, "PBEsol on the mesh": 0.025}, "spin_in_its_sphere_in_HSE06": {"s": 0.029, "p": -0.009, "d": 0.002}, "isotropic_a_MHz": {"HSE06": -2310, "DD-PBE0": -2134, "r²SCAN": -2168, "PBEsol": -1828, "PBEsol on the mesh": -1500}, "axial_b_MHz": {"HSE06": -29.1, "DD-PBE0": -23.7, "r²SCAN": -31.7, "PBEsol": -16.0, "PBEsol on the mesh": -12.1}, "principal_values_in_HSE06_MHz": [-2368, -2281, -2281], "axis_of_b_in_HSE06": "0.58 0.58 -0.58"}, {"nucleus": "⁶⁹Ga", "count": 1, "role": "the defect's own", "place_Å": "-0.78 -0.79 0.78", "from_the_nearest_atom_with_the_most_spin_Å": 4.32, "neighbours": "3 Si at 2.37 Å and 1 Te at 2.72 Å", "spin_on_each_atom": {"HSE06": 0.016, "DD-PBE0": 0.016, "r²SCAN": 0.015, "PBEsol": 0.017, "PBEsol on the mesh": 0.014}, "spin_in_its_sphere_in_HSE06": {"s": 0.001, "p": 0.008}, "isotropic_a_MHz": {"HSE06": 18.4, "DD-PBE0": 17.3, "r²SCAN": 17.7, "PBEsol": 16.2, "PBEsol on the mesh": 12.4}, "axial_b_MHz": {"HSE06": 3.47, "DD-PBE0": 3.62, "r²SCAN": 3.44, "PBEsol": 3.6, "PBEsol on the mesh": 3.11}, "principal_values_in_HSE06_MHz": [25.3, 14.9, 14.9], "axis_of_b_in_HSE06": "0.58 0.58 -0.58"}, {"nucleus": "²⁹Si", "count": 3, "role": "the one with the most spin in HSE06", "place_Å": "-0.78 2.27 -2.27", "neighbours": "3 Si at 2.33 to 2.34 Å and 1 Te at 2.62 Å", "spin_on_each_atom": {"HSE06": 0.077, "DD-PBE0": 0.073, "r²SCAN": 0.079, "PBEsol": 0.062, "PBEsol on the mesh": 0.054}, "spin_in_its_sphere_in_HSE06": {"s": 0.002, "p": 0.024, "d": 0.001}, "isotropic_a_MHz": {"HSE06": -9.34, "DD-PBE0": -7.2, "r²SCAN": -15.1, "PBEsol": -6.14, "PBEsol on the mesh": -12.9}, "axial_b_MHz": {"HSE06": -7.88, "DD-PBE0": -7.55, "r²SCAN": -8.43, "PBEsol": -6.38, "PBEsol on the mesh": -5.46}, "principal_values_in_HSE06_MHz": [-25.1, -1.53, -1.38], "axis_of_b_in_HSE06": "0.60 -0.57 0.57"}, {"nucleus": "²⁹Si", "count": 3, "place_Å": "0.74 6.20 -0.74", "from_the_nearest_atom_with_the_most_spin_Å": 4.48, "neighbours": "4 Si at 2.36 Å", "spin_on_each_atom": {"HSE06": 0.003, "DD-PBE0": 0.003, "r²SCAN": 0.003, "PBEsol": 0.004, "PBEsol on the mesh": 0.004}, "spin_in_its_sphere_in_HSE06": {"s": 0.002}, "isotropic_a_MHz": {"HSE06": -22.9, "DD-PBE0": -22.9, "r²SCAN": -22.7, "PBEsol": -24.8, "PBEsol on the mesh": -18.6}, "axial_b_MHz": {"HSE06": 0.07, "DD-PBE0": 0.06, "r²SCAN": 0.09, "PBEsol": 0.05, "PBEsol on the mesh": 0.06}, "principal_values_in_HSE06_MHz": [-23.0, -22.9, -22.7], "axis_of_b_in_HSE06": "0.70 0.10 -0.70"}, {"nucleus": "²⁹Si", "count": 3, "place_Å": "6.20 6.20 -0.75", "from_the_nearest_atom_with_the_most_spin_Å": 5.77, "neighbours": "4 Si at 2.35 to 2.36 Å", "spin_on_each_atom": {"HSE06": 0.004, "DD-PBE0": 0.004, "r²SCAN": 0.004, "PBEsol": 0.004, "PBEsol on the mesh": 0.005}, "spin_in_its_sphere_in_HSE06": {"s": 0.002}, "isotropic_a_MHz": {"HSE06": -22.2, "DD-PBE0": -22.0, "r²SCAN": -21.5, "PBEsol": -23.1, "PBEsol on the mesh": -16.5}, "axial_b_MHz": {"HSE06": -0.2, "DD-PBE0": -0.2, "r²SCAN": -0.23, "PBEsol": -0.17, "PBEsol on the mesh": -0.1}, "principal_values_in_HSE06_MHz": [-22.6, -22.1, -21.9], "axis_of_b_in_HSE06": "0.71 0.71 0.03"}, {"nucleus": "²⁹Si", "count": 6, "place_Å": "0.74 6.20 4.71", "from_the_nearest_atom_with_the_most_spin_Å": 5.77, "neighbours": "4 Si at 2.35 to 2.36 Å", "spin_on_each_atom": {"HSE06": 0.006, "DD-PBE0": 0.006, "r²SCAN": 0.007, "PBEsol": 0.006, "PBEsol on the mesh": 0.007}, "spin_in_its_sphere_in_HSE06": {"s": 0.002, "p": 0.001}, "isotropic_a_MHz": {"HSE06": -21.4, "DD-PBE0": -20.9, "r²SCAN": -20.6, "PBEsol": -21.6, "PBEsol on the mesh": -16.6}, "axial_b_MHz": {"HSE06": -0.31, "DD-PBE0": -0.31, "r²SCAN": -0.35, "PBEsol": -0.25, "PBEsol on the mesh": -0.28}, "principal_values_in_HSE06_MHz": [-22.0, -21.1, -21.0], "axis_of_b_in_HSE06": "0.77 -0.49 -0.41"}, {"nucleus": "²⁹Si", "count": 3, "place_Å": "-4.70 0.74 -0.75", "from_the_nearest_atom_with_the_most_spin_Å": 4.48, "neighbours": "4 Si at 2.36 Å", "spin_on_each_atom": {"HSE06": 0.002, "DD-PBE0": 0.002, "r²SCAN": 0.002, "PBEsol": 0.002, "PBEsol on the mesh": 0.003}, "spin_in_its_sphere_in_HSE06": {"s": 0.001}, "isotropic_a_MHz": {"HSE06": -13.2, "DD-PBE0": -13.5, "r²SCAN": -13.1, "PBEsol": -15.5, "PBEsol on the mesh": -11.3}, "axial_b_MHz": {"HSE06": -0.14, "DD-PBE0": -0.12, "r²SCAN": -0.17, "PBEsol": -0.09, "PBEsol on the mesh": -0.03}, "principal_values_in_HSE06_MHz": [-13.5, -13.0, -13.0], "axis_of_b_in_HSE06": "0.52 0.60 -0.60"}, {"nucleus": "²⁹Si", "count": 6, "place_Å": "2.11 4.85 3.35", "from_the_nearest_atom_with_the_most_spin_Å": 3.65, "neighbours": "4 Si at 2.35 to 2.36 Å", "spin_on_each_atom": {"HSE06": 0.011, "DD-PBE0": 0.011, "r²SCAN": 0.011, "PBEsol": 0.011, "PBEsol on the mesh": 0.009}, "spin_in_its_sphere_in_HSE06": {"s": 0.001, "d": 0.001}, "isotropic_a_MHz": {"HSE06": -10.3, "DD-PBE0": -9.71, "r²SCAN": -10.4, "PBEsol": -8.31, "PBEsol on the mesh": -7.65}, "axial_b_MHz": {"HSE06": -0.47, "DD-PBE0": -0.44, "r²SCAN": -0.52, "PBEsol": -0.36, "PBEsol on the mesh": -0.22}, "principal_values_in_HSE06_MHz": [-11.2, -10.2, -9.45], "axis_of_b_in_HSE06": "0.96 -0.11 0.27"}], "agreement_between_methods": {"about": "Each is against HSE06. The overlap is 1 − Σ|s − s′|/Σ(|s| + |s′|) over all atoms, and is 1 where their spins are the same. The counts and the mean are over the shells above that have a principal value of 5 MHz or more in HSE06, and the mean is of the changes' sizes, in the principal value whose axis lies nearest to that of HSE06's largest.", "DD-PBE0": {"overlap_of_the_atoms'_spins": 0.98, "shells_with_the_same_sign_of_a": "8 of 8", "same_strongest_shell": true, "mean_change_in_the_largest_principal_value_percent": 4}, "r²SCAN": {"overlap_of_the_atoms'_spins": 0.98, "shells_with_the_same_sign_of_a": "8 of 8", "same_strongest_shell": true, "mean_change_in_the_largest_principal_value_percent": 6}, "PBEsol": {"overlap_of_the_atoms'_spins": 0.95, "shells_with_the_same_sign_of_a": "8 of 8", "same_strongest_shell": true, "mean_change_in_the_largest_principal_value_percent": 13}}, "host_crystal": {"space_group": "Fd-3m", "primitive_cell_Å": ["0.0000 2.7221 -2.7221", "-2.7221 -2.7221 0.0000", "0.0000 2.7221 2.7221"], "supercell_matrix": [[-3, -6, -3], [-3, 0, 3], [-3, 0, -3]], "nearest_image_Å": 16.3}, "run_times": ["a rough start in PBEsol or PBEsol+U, an HSE06 relaxation, and the couplings in HSE06 and then in the three other methods, and in PBEsol on a mesh, in VASP (216 atoms): 5,084 s on 32 vCPUs (AMD EPYC)."]}